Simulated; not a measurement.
{"formula": "Mn3Al5", "space_group": "I4/mmm", "property": "orbital make-up of the electronic states", "method": {"name": "r²SCAN, with Löwdin's projections of the states", "program": "our DFT code", "known_error": "In our tests on 61 crystals, our DFT code and VASP agreed within 0.05 eV on a centre and 1 point on a share nine times in ten, but another choice of orbitals often changes a share by 10 to 60% of itself, and typically moves a centre by 0.1 eV, or by 0.3 for an early metal's d and 0.7 for a metal's p."}, "notes": ["Our DFT code projects the states on free atoms' orbitals, made orthogonal by Löwdin's method, and our own script averages over energy, so counts and shares are approximate.", "A shell's centre is the mean energy of the middle 80% of its filled states, over all its element's atoms, and its marks are the means around their 10% and 90% points. Its count includes its share of the bonds, so a formally empty shell has one too.", "Energies are from the Fermi level, and states are counted down to −12 eV, or −17 for Al 3p. A shell may have gaps between its marks, so its centre is a mean and needn't be a level. Weight in a distant band can pull a mark far out, and the centre too.", "Densities of states are of both spins, and are converged to about 5%, except beside narrow peaks and in dips. Those at the Fermi level are averaged over about 0.1 eV, so beside a steep edge they take in its tail.", "The rest of the states lies in shells that aren't named, such as most elements' outer s, or in no orbital, as between the atoms. Most metals' empty p shells aren't projected on, so their neighbours' counts and shares take in part of that weight.", "The remaining notes are on the crystal's structure and ground state.", "A non-collinear magnetic order, of which none was calculated, may be lower.", "r²SCAN can give a metal moments that are too large, or that the real one lacks, and can choose the wrong order.", "r²SCAN's large moments on Mn made several metals' volumes over 5% too large in our tests."], "caution": "The crystal's structure or ground state is in some doubt; see the notes after the results.", "structure": {"cell": {"a": 3.879, "c": 14.979}, "sites": [["Mn", "2a", 0, 0, 0], ["Mn", "4e", 0, 0, 0.2495], ["Al", "2b", 0, 0, 0.5], ["Al", "8g", 0, 0.5, 0.1312]], "relaxed_in": "r²SCAN", "starting_structure": "a calculated one from the Alexandria database"}, "values": {"filled_shells": {"Mn 3d": {"electrons_per_atom": 5.9, "centre_eV": -2.53, "lower_mark_eV": -4.4, "upper_mark_eV": -0.8}, "Al 3p": {"electrons_per_atom": 2.4, "centre_eV": -4.21, "lower_mark_eV": -8.3, "upper_mark_eV": -1.1}}, "states_at_the_fermi_level_per_eV_per_atom": 0.29, "mean_states_per_eV_per_atom_in_ranges_from_the_fermi_level": {"−1.5 to 0 eV": 0.49, "−0.3 to 0 eV": 0.34, "0 to 0.3 eV": 0.29, "0 to 1.5 eV": 0.54}, "shares_at_the_fermi_level_percent": {"Mn 3d": 57, "Al 3p": 25, "the rest": 18}, "states_at_the_fermi_level_per_eV_per_atom_of_its_element": {"Mn 3d": 0.43, "Al 3p": 0.11}}, "ground_state": {"method": "r²SCAN", "program": "our DFT code", "energy_above_hull_meV_per_atom": 0, "magnetic_order": "ferrimagnetic"}, "notes_on_the_results": {"notes": ["Within 1.5 eV of the Fermi level the density of states, per eV and atom and averaged over about 0.1 eV, is highest (0.77) at +1.40 eV. Within 1.5 eV of the Fermi level it is lowest (0.26) at +0.10 eV.", "The remaining notes are on the crystal's structure and ground state.", "Against the structure on which the magnetic orders were first compared, the lowest one's relaxation strains the crystal by up to 2.1% and shifts atoms by up to 0.06 Å."]}, "run_times": {"this_property": ["Our DFT code, r²SCAN single point with density of states (8 atoms, 10×10×10 k-mesh, 18×18×18 k-mesh for the density of states, spin-polarised): 29 s on 16 vCPUs (AMD EPYC)."]}}